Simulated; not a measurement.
{"formula": "C2H8Cl2N4NiS2", "space_group": "Cc", "property": "magnetic ground state among collinear orders", "method": {"name": "r²SCAN+rVV10", "program": "dft", "known_error": "On insulators without a U in our tests, it told rightly whether a magnet has a net moment or is an antiferromagnet in 124 of 135, missed measured ordered moments by 0.4 μB on average, and gave an order to 9 of 22 that really have none. Its competing phases and elements may have used any of our builds. Put on one zero, their energies agreed within 0.13 meV per atom in nine of ten, but about one magnetic run in fifty ended in another state."}, "notes": ["The moments are spins alone, and a site's is that within a sphere whose radius is about 0.4 of its atom's shortest bond.", "A label such as S1 counts that element's sites, in the structure's order.", "Without a U, the gap in r²SCAN+rVV10 of a compound with moments on an open d shell can be several times too narrow."], "caution": "Some of these results are doubtful; see the notes after them.", "structure": {"cell": {"a": 8.253, "b": 10.833, "c": 10.854, "beta": 105.17}, "sites": [["Ni", "4a", -0.0019, 0.1913, 0.0076], ["C", "4a", 0.1243, 0.2547, 0.5314], ["C", "4a", 0.343, 0.0338, 0.0861], ["N", "4a", -0.0017, 0.4926, 0.6538], ["N", "4a", 0.0219, 0.1925, 0.5838], ["N", "4a", 0.0781, 0.2805, 0.4074], ["N", "4a", 0.2961, 0.0035, 0.9636], ["H", "4a", 0.045, 0.4511, 0.7396], ["H", "4a", 0.054, 0.8275, 0.1779], ["H", "4a", 0.0815, 0.4702, 0.1102], ["H", "4a", 0.1556, 0.3306, 0.3682], ["H", "4a", 0.1748, -0.0139, 0.4128], ["H", "4a", 0.3776, 0.0389, 0.4219], ["H", "4a", 0.4049, 0.3329, 0.0323], ["H", "4a", 0.4667, 0.2485, 0.8503], ["S", "4a", 0.2065, 0.1018, 0.1613], ["S", "4a", 0.313, 0.3079, 0.6269], ["Cl", "4a", 0.129, 0.6567, 0.4266], ["Cl", "4a", 0.4022, 0.4313, 0.3377]], "relaxed_in": "r²SCAN+rVV10", "starting_structure": "a measured one from the Crystallography Open Database"}, "values": {"magnetic_order": "ferromagnetic", "kind_of_order_is_decided_in_this_method": false, "net_moment_μB_per_formula_unit": 2.0, "magnetisation_T": 0.1, "site_moments_μB": {"Ni": 1.48, "S1": 0.05, "S2": 0.03, "Cl1": 0.05, "Cl2": 0.08}, "list_of_orders": [{"order": "parallel spins", "energy_meV_per_magnetic_atom": 0}, {"order": "spins opposed in none of the Ni–Ni pairs at 6.03 Å and all at 6.81 Å", "energy_meV_per_magnetic_atom": 0.1}, {"order": "spins opposed in half of the Ni–Ni pairs at 6.03 Å and half at 6.81 Å", "energy_meV_per_magnetic_atom": 0.1}, {"order": "spins opposed in half of the Ni–Ni pairs at 6.03 Å and none at 6.81 Å", "energy_meV_per_magnetic_atom": 0.1}, {"order": "spins opposed in all of the Ni–Ni pairs at 6.03 Å and none at 6.81 Å", "energy_meV_per_magnetic_atom": 0.2}]}, "ground_state": {"method": "r²SCAN+rVV10", "program": "dft", "energy_above_hull_meV_per_atom": 126}, "notes_on_the_results": {"notes": ["By their coarse meshes of k-points, the list's energies can be several meV off.", "The lowest orders that were compared lie within 1 meV per magnetic atom of each other, so in this method the crystal would order only below about 10 K, if at all, unless other pairs of spins couple more strongly.", "Its volume ends 8% smaller and its cell's b ends 8% shorter than in the measured structure from which it began. The calculation leaves out thermal and zero-point expansion.", "The magnetic order is undecided, since the lowest states are too close to rank with confidence. One of them has opposed spins and no net moment, and the values are for another.", "This is the lowest state found from 13 collinear starts. The list's distances and energies, per Ni, are from rougher runs with fewer k-points, on the structure relaxed from parallel spins. The gap depends on the order: in r²SCAN+rVV10 and on the same k-points, another state, with opposed spins and no net moment, has a gap that is 0.07 eV wider. The list leaves out further states, from +0.1 up."]}}